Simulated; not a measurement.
{"material": "amorphous La₀.₉Ti₀.₁O₁.₅₅ on GaN", "family": "amorphous insulators on GaN and silicon carbide", "design": {"channel": "GaN", "host": "La", "guest": "Ti", "share": 0.1, "nitrogen": 0}, "what": "one periodic stack of partly crystallised La₀.₉Ti₀.₁O₁.₅₅ and GaN(0001), with two interfaces", "formula": "Ga120La34Ti4H18N120O68", "method": "Quenched from the melt with the learned potential PET-MAD, and partly relaxed in r²SCAN with the channel's inner planes held. The barriers use this stack's line-up, HSE06 edges for the channel, and dielectric-dependent PBE0 edges for the vibrating glass. The channel is two mirrored halves, whose backs are capped with hydrogen and face each other across a gap.", "check_against_measurements": {"summary": "Barriers for holes were compared with 18 photoemission values from three groups, mostly of simple oxides on GaN. A change of insulator within one group's values was 0.63 eV off, against 1.03 eV for predicting no change, but among the metal oxides alone it was hardly better than predicting no change. Barriers for electrons failed the same check (1.6 eV off, no better than no change), and oxynitrides, the interface's own dipole and the other properties are unchecked.", "properties": {"barrier for holes": {"bar": "missed, with an error in a change of 0.63 eV, where 0.5 was allowed and predicting no change gives 1.03", "least_change_taken_as_resolved": "0.65 eV"}}, "failed": {"barrier for electrons": "an error in a change of 1.63 eV, against a bar of 0.50 and 1.60 for predicting no change"}}, "known_limit": "Against 12 measured cases on GaN and SiC, ten of this method's conduction edges were within about 0.8 eV, as often high as low. MgO's was about 3 eV too low, and that of an oxide of Al and Ti 1.5 eV too high. So a change in the barrier for electrons between insulators was no better than predicting none.", "caveats": ["By our own rule, a cell is partly crystallised if its cations' strongest Bragg peak is over half a perfect crystal's. Glassy ones have 0.15 to 0.4 of it, and some lie between.", "The hybrid's gaps of these glasses can miss those of real films by about 2 eV either way. Silica's is 9.9 eV against a measured 8.9 (Afanas'ev and Stesmans, 2000), and MgO's barriers on GaN are 2.3 eV for holes and 0.1 for electrons, against a measured 1.2 and 2.8 (Supardan and colleagues, 2019)."], "against_photoemission": "This very pair wasn't compared. In the check's La₂O₃ on GaN, the barrier for holes is 0.97 eV below one group's measured value. This design may miss by another amount.", "quench_ps": 13.8, "partly_crystallised": true, "strongest_bragg_peak_of_the_cations": 0.768, "barriers_ev": {"electrons": 1.696, "holes": 0.266}, "r2scan_gap_at_one_k_point_ev": 2.212, "largest_force_left_ev_angstrom": 0.123, "structure_from_learned_potential": {"lattice_angstrom": [[9.567, 5.524, 0.0], [-9.567, 5.524, 0.0], [0.0, 0.0, 46.963]], "sites_fractional": [["Ga", 0.9971, 0.5013, 0.5969], ["Ga", 0.1644, 0.8347, 0.5996], ["Ga", 0.9989, 0.0032, 0.5895], ["Ga", 0.162, 0.331, 0.5986], ["Ga", 0.3275, 0.6655, 0.5991], ["Ga", 0.3384, 0.1646, 0.5975], ["Ga", 0.4935, 0.495, 0.599], ["Ga", 0.6677, 0.8361, 0.5993], ["Ga", 0.49, 0.9902, 0.5961], ["Ga", 0.6597, 0.3324, 0.5981], ["Ga", 0.8275, 0.665, 0.5884], ["Ga", 0.8259, 0.1712, 0.5993], ["N", 0.1639, 0.6694, 0.5843], ["N", 0.3262, 0.9949, 0.5829], ["N", 0.1691, 0.1669, 0.584], ["N", 0.3284, 0.4988, 0.5848], ["N", 0.499, 0.8271, 0.584], ["N", 0.4981, 0.3353, 0.583], ["N", 0.6607, 0.6661, 0.5841], ["N", 0.8316, 0.0043, 0.5842], ["N", 0.6578, 0.1639, 0.5842], ["N", 0.8283, 0.4983, 0.5829], ["N", 0.9969, 0.8334, 0.5838], ["N", 0.9955, 0.3322, 0.5843], ["Ga", 0.1673, 0.6674, 0.5426], ["Ga", 0.3326, 0.9995, 0.5419], ["Ga", 0.17, 0.1697, 0.5415], ["Ga", 0.3327, 0.5004, 0.543], ["Ga", 0.4991, 0.8319, 0.5424], ["Ga", 0.5003, 0.3341, 0.5421], ["Ga", 0.6626, 0.6662, 0.5415], ["Ga", 0.8305, 0.0008, 0.5416], ["Ga", 0.6653, 0.1663, 0.5425], ["Ga", 0.8326, 0.497, 0.5409], ["Ga", 0.0024, 0.8337, 0.5404], ["Ga", 0.9995, 0.3327, 0.5426], ["N", 0.0, 0.5, 0.5285], ["N", 0.1667, 0.8333, 0.5285], ["N", 0.0, 0.0, 0.5285], ["N", 0.1667, 0.3333, 0.5285], ["N", 0.3333, 0.6667, 0.5285], ["N", 0.3333, 0.1667, 0.5285], ["N", 0.5, 0.5, 0.5285], ["N", 0.6667, 0.8333, 0.5285], ["N", 0.5, 0.0, 0.5285], ["N", 0.6667, 0.3333, 0.5285], ["N", 0.8333, 0.6667, 0.5285], ["N", 0.8333, 0.1667, 0.5285], ["Ga", 0.0, 0.5, 0.4868], ["Ga", 0.1667, 0.8333, 0.4868], ["Ga", 0.0, 0.0, 0.4868], ["Ga", 0.1667, 0.3333, 0.4868], ["Ga", 0.3333, 0.6667, 0.4868], ["Ga", 0.3333, 0.1667, 0.4868], ["Ga", 0.5, 0.5, 0.4868], ["Ga", 0.6667, 0.8333, 0.4868], ["Ga", 0.5, 0.0, 0.4868], ["Ga", 0.6667, 0.3333, 0.4868], ["Ga", 0.8333, 0.6667, 0.4868], ["Ga", 0.8333, 0.1667, 0.4868], ["N", 0.1667, 0.6667, 0.4732], ["N", 0.3333, 1.0, 0.4732], ["N", 0.1667, 0.1667, 0.4732], ["N", 0.3333, 0.5, 0.4732], ["N", 0.5, 0.8333, 0.4732], ["N", 0.5, 0.3333, 0.4732], ["N", 0.6667, 0.6667, 0.4732], ["N", 0.8333, 1.0, 0.4732], ["N", 0.6667, 0.1667, 0.4732], ["N", 0.8333, 0.5, 0.4732], ["N", 0.0, 0.8333, 0.4732], ["N", 1.0, 0.3333, 0.4732], ["Ga", 0.1667, 0.6667, 0.4315], ["Ga", 0.3333, 1.0, 0.4315], ["Ga", 0.1667, 0.1667, 0.4315], ["Ga", 0.3333, 0.5, 0.4315], ["Ga", 0.5, 0.8333, 0.4315], ["Ga", 0.5, 0.3333, 0.4315], ["Ga", 0.6667, 0.6667, 0.4315], ["Ga", 0.8333, 1.0, 0.4315], ["Ga", 0.6667, 0.1667, 0.4315], ["Ga", 0.8333, 0.5, 0.4315], ["Ga", 0.0, 0.8333, 0.4315], ["Ga", 1.0, 0.3333, 0.4315], ["N", 0.0, 0.5, 0.4179], ["N", 0.1667, 0.8333, 0.4179], ["N", 0.0, 0.0, 0.4179], ["N", 0.1667, 0.3333, 0.4179], ["N", 0.3333, 0.6667, 0.4179], ["N", 0.3333, 0.1667, 0.4179], ["N", 0.5, 0.5, 0.4179], ["N", 0.6667, 0.8333, 0.4179], ["N", 0.5, 0.0, 0.4179], ["N", 0.6667, 0.3333, 0.4179], ["N", 0.8333, 0.6667, 0.4179], ["N", 0.8333, 0.1667, 0.4179], ["Ga", 0.0, 0.5, 0.3762], ["Ga", 0.1667, 0.8333, 0.3762], ["Ga", 0.0, 0.0, 0.3762], ["Ga", 0.1667, 0.3333, 0.3762], ["Ga", 0.3333, 0.6667, 0.3762], ["Ga", 0.3333, 0.1667, 0.3762], ["Ga", 0.5, 0.5, 0.3762], ["Ga", 0.6667, 0.8333, 0.3762], ["Ga", 0.5, 0.0, 0.3762], ["Ga", 0.6667, 0.3333, 0.3762], ["Ga", 0.8333, 0.6667, 0.3762], ["Ga", 0.8333, 0.1667, 0.3762], ["N", 0.1667, 0.6667, 0.3626], ["N", 0.3333, 1.0, 0.3626], ["N", 0.1667, 0.1667, 0.3626], ["N", 0.3333, 0.5, 0.3626], ["N", 0.5, 0.8333, 0.3626], ["N", 0.5, 0.3333, 0.3626], ["N", 0.6667, 0.6667, 0.3626], ["N", 0.8333, 1.0, 0.3626], ["N", 0.6667, 0.1667, 0.3626], ["N", 0.8333, 0.5, 0.3626], ["N", 0.0, 0.8333, 0.3626], ["N", 1.0, 0.3333, 0.3626], ["H", 0.3333, 1.0, 0.3409], ["H", 0.1667, 0.1667, 0.3409], ["H", 0.3333, 0.5, 0.3409], ["H", 0.5, 0.8333, 0.3409], ["H", 0.6667, 0.6667, 0.3409], ["H", 0.6667, 0.1667, 0.3409], ["H", 0.8333, 0.5, 0.3409], ["H", 0.0, 0.8333, 0.3409], ["H", 1.0, 0.3333, 0.3409], ["Ga", 0.0101, 0.505, 0.9975], ["Ga", 0.1654, 0.8353, 0.9986], ["Ga", 0.9934, 0.9991, 0.9996], ["Ga", 0.1713, 0.3292, 0.9988], ["Ga", 0.3389, 0.6663, 0.0014], ["Ga", 0.3352, 0.1637, 0.9977], ["Ga", 0.4985, 0.4955, 0.0093], ["Ga", 0.6655, 0.8317, 0.9991], ["Ga", 0.5024, 0.9991, 0.9976], ["Ga", 0.6736, 0.3413, 0.9971], ["Ga", 0.8357, 0.6667, 0.0094], ["Ga", 0.8376, 0.1736, 0.9984], ["N", 0.1714, 0.671, 0.013], ["N", 0.3348, 0.9985, 0.0126], ["N", 0.1673, 0.1612, 0.0129], ["N", 0.3329, 0.4969, 0.0152], ["N", 0.5036, 0.8353, 0.0139], ["N", 0.5022, 0.3301, 0.0134], ["N", 0.6667, 0.6649, 0.0148], ["N", 0.8292, 0.0012, 0.0134], ["N", 0.6677, 0.1713, 0.0117], ["N", 0.8404, 0.5011, 0.0135], ["N", 0.0005, 0.8357, 0.0143], ["N", 0.0069, 0.3376, 0.0127], ["Ga", 0.1667, 0.6673, 0.0547], ["Ga", 0.3341, 0.9996, 0.0543], ["Ga", 0.1673, 0.1663, 0.0546], ["Ga", 0.3303, 0.4993, 0.0568], ["Ga", 0.5006, 0.8347, 0.0551], ["Ga", 0.5, 0.3293, 0.0559], ["Ga", 0.6666, 0.6688, 0.0576], ["Ga", 0.833, 0.001, 0.0548], ["Ga", 0.6667, 0.1663, 0.054], ["Ga", 0.8343, 0.4968, 0.0559], ["Ga", 0.0035, 0.8369, 0.0564], ["Ga", 0.0008, 0.3337, 0.0544], ["N", 0.0, 0.5, 0.0689], ["N", 0.1667, 0.8333, 0.0689], ["N", 0.0, 0.0, 0.0689], ["N", 0.1667, 0.3333, 0.0689], ["N", 0.3333, 0.6667, 0.0689], ["N", 0.3333, 0.1667, 0.0689], ["N", 0.5, 0.5, 0.0689], ["N", 0.6667, 0.8333, 0.0689], ["N", 0.5, 0.0, 0.0689], ["N", 0.6667, 0.3333, 0.0689], ["N", 0.8333, 0.6667, 0.0689], ["N", 0.8333, 0.1667, 0.0689], ["Ga", 0.0, 0.5, 0.1106], ["Ga", 0.1667, 0.8333, 0.1106], ["Ga", 0.0, 0.0, 0.1106], ["Ga", 0.1667, 0.3333, 0.1106], ["Ga", 0.3333, 0.6667, 0.1106], ["Ga", 0.3333, 0.1667, 0.1106], ["Ga", 0.5, 0.5, 0.1106], ["Ga", 0.6667, 0.8333, 0.1106], ["Ga", 0.5, 0.0, 0.1106], ["Ga", 0.6667, 0.3333, 0.1106], ["Ga", 0.8333, 0.6667, 0.1106], ["Ga", 0.8333, 0.1667, 0.1106], ["N", 0.1667, 0.6667, 0.1242], ["N", 0.3333, 1.0, 0.1242], ["N", 0.1667, 0.1667, 0.1242], ["N", 0.3333, 0.5, 0.1242], ["N", 0.5, 0.8333, 0.1242], ["N", 0.5, 0.3333, 0.1242], ["N", 0.6667, 0.6667, 0.1242], ["N", 0.8333, 1.0, 0.1242], ["N", 0.6667, 0.1667, 0.1242], ["N", 0.8333, 0.5, 0.1242], ["N", 0.0, 0.8333, 0.1242], ["N", 1.0, 0.3333, 0.1242], ["Ga", 0.1667, 0.6667, 0.1659], ["Ga", 0.3333, 1.0, 0.1659], ["Ga", 0.1667, 0.1667, 0.1659], ["Ga", 0.3333, 0.5, 0.1659], ["Ga", 0.5, 0.8333, 0.1659], ["Ga", 0.5, 0.3333, 0.1659], ["Ga", 0.6667, 0.6667, 0.1659], ["Ga", 0.8333, 1.0, 0.1659], ["Ga", 0.6667, 0.1667, 0.1659], ["Ga", 0.8333, 0.5, 0.1659], ["Ga", 0.0, 0.8333, 0.1659], ["Ga", 1.0, 0.3333, 0.1659], ["N", 0.0, 0.5, 0.1795], ["N", 0.1667, 0.8333, 0.1795], ["N", 0.0, 0.0, 0.1795], ["N", 0.1667, 0.3333, 0.1795], ["N", 0.3333, 0.6667, 0.1795], ["N", 0.3333, 0.1667, 0.1795], ["N", 0.5, 0.5, 0.1795], ["N", 0.6667, 0.8333, 0.1795], ["N", 0.5, 0.0, 0.1795], ["N", 0.6667, 0.3333, 0.1795], ["N", 0.8333, 0.6667, 0.1795], ["N", 0.8333, 0.1667, 0.1795], ["Ga", 0.0, 0.5, 0.2212], ["Ga", 0.1667, 0.8333, 0.2212], ["Ga", 0.0, 0.0, 0.2212], ["Ga", 0.1667, 0.3333, 0.2212], ["Ga", 0.3333, 0.6667, 0.2212], ["Ga", 0.3333, 0.1667, 0.2212], ["Ga", 0.5, 0.5, 0.2212], ["Ga", 0.6667, 0.8333, 0.2212], ["Ga", 0.5, 0.0, 0.2212], ["Ga", 0.6667, 0.3333, 0.2212], ["Ga", 0.8333, 0.6667, 0.2212], ["Ga", 0.8333, 0.1667, 0.2212], ["N", 0.1667, 0.6667, 0.2348], ["N", 0.3333, 1.0, 0.2348], ["N", 0.1667, 0.1667, 0.2348], ["N", 0.3333, 0.5, 0.2348], ["N", 0.5, 0.8333, 0.2348], ["N", 0.5, 0.3333, 0.2348], ["N", 0.6667, 0.6667, 0.2348], ["N", 0.8333, 1.0, 0.2348], ["N", 0.6667, 0.1667, 0.2348], ["N", 0.8333, 0.5, 0.2348], ["N", 0.0, 0.8333, 0.2348], ["N", 1.0, 0.3333, 0.2348], ["H", 0.3333, 1.0, 0.2566], ["H", 0.1667, 0.1667, 0.2566], ["H", 0.3333, 0.5, 0.2566], ["H", 0.5, 0.8333, 0.2566], ["H", 0.6667, 0.6667, 0.2566], ["H", 0.6667, 0.1667, 0.2566], ["H", 0.8333, 0.5, 0.2566], ["H", 0.0, 0.8333, 0.2566], ["H", 1.0, 0.3333, 0.2566], ["O", 0.6981, 0.6108, 0.9122], ["O", 0.0938, 0.0571, 0.6731], ["La", 0.3017, 0.5295, 0.8586], ["O", 0.3104, 0.9796, 0.6815], ["O", 0.8985, 0.7684, 0.6756], ["O", 0.0152, 0.1417, 0.9091], ["La", 0.0632, 0.8952, 0.7986], ["O", 0.7058, 0.1518, 0.8983], ["La", 0.7579, 0.9493, 0.8043], ["O", 0.5783, 0.7037, 0.7149], ["O", 0.7425, 0.1016, 0.7689], ["O", 0.5602, 0.1989, 0.8475], ["O", 0.5953, 0.8058, 0.9021], ["La", 0.0983, 0.4495, 0.6672], ["O", 0.8023, 0.9704, 0.8546], ["O", 0.0854, 0.7075, 0.8155], ["O", 0.454, 0.9485, 0.6342], ["Ti", 0.5427, 0.3555, 0.7379], ["O", 0.4393, 0.8307, 0.6871], ["O", 0.3177, 0.7436, 0.8508], ["O", 0.1998, 0.3277, 0.9606], ["O", 0.9645, 0.4589, 0.7628], ["O", 0.9637, 0.9761, 0.9612], ["La", 0.3218, 0.2882, 0.6656], ["La", 0.0351, 0.1175, 0.8602], ["O", 0.151, 0.3084, 0.6372], ["O", 0.5581, 0.7637, 0.7768], ["O", 0.9681, 0.5457, 0.8935], ["O", 0.9346, 0.7086, 0.7603], ["O", 0.5396, 0.6694, 0.8449], ["La", 0.142, 0.0401, 0.9326], ["O", 0.8061, 0.7559, 0.8094], ["Ti", 0.5208, 0.3338, 0.8575], ["La", 0.779, 0.9962, 0.9328], ["Ti", 0.0988, 0.8957, 0.6752], ["O", 0.66, 0.7946, 0.9613], ["O", 0.6605, 0.4748, 0.7119], ["Ti", 0.3054, 0.817, 0.663], ["O", 0.6931, 0.0817, 0.6961], ["La", 0.8519, 0.5442, 0.7985], ["La", 0.5087, 0.6767, 0.6656], ["O", 0.4995, 0.9862, 0.9581], ["O", 0.1454, 0.6965, 0.6826], ["O", 0.0249, 0.1287, 0.807], ["La", 0.0703, 0.6502, 0.7313], ["La", 0.1384, 0.79, 0.8679], ["La", 0.3275, 0.01, 0.7349], ["La", 0.3468, 0.7741, 0.8005], ["O", 0.6973, 0.8437, 0.6377], ["La", 0.0304, 0.3502, 0.7987], ["O", 0.2819, 0.5115, 0.8028], ["O", 0.4897, 0.4933, 0.6379], ["O", 0.6684, 0.3463, 0.637], ["La", 0.5928, 0.1644, 0.7964], ["O", 0.6872, 0.3872, 0.9592], ["O", 0.2854, 0.5451, 0.9072], ["O", 0.358, 0.6506, 0.9634], ["O", 0.798, 0.1621, 0.6378], ["La", 0.3398, 0.5423, 0.738], ["O", 0.1825, 0.068, 0.7629], ["O", 0.3744, 0.1709, 0.6351], ["O", 0.3534, 0.1606, 0.9588], ["O", 0.4464, 0.4372, 0.7592], ["O", 0.369, 0.2411, 0.7175], ["La", 0.8326, 0.3409, 0.8669], ["O", 0.1411, 0.8346, 0.9593], ["La", 0.0826, 0.1269, 0.725], ["O", 0.8537, 0.1916, 0.9596], ["O", 0.3589, 0.9844, 0.7847], ["La", 0.0703, 0.3714, 0.9319], ["La", 0.5928, 0.9038, 0.7321], ["O", 0.9767, 0.5082, 0.635], ["La", 0.8249, 0.5338, 0.6635], ["O", 0.0254, 0.5279, 0.9585], ["La", 0.5662, 0.1347, 0.6618], ["La", 0.8547, 0.0418, 0.668], ["La", 0.7414, 0.7325, 0.8711], ["La", 0.3015, 0.7854, 0.9372], ["O", 0.9982, 0.8299, 0.902], ["O", 0.1232, 0.9699, 0.8444], ["O", 0.088, 0.8845, 0.7157], ["La", 0.5481, 0.1971, 0.9307], ["O", 0.6338, 0.3973, 0.7774], ["O", 0.1464, 0.3173, 0.7556], ["O", 0.9144, 0.4597, 0.6988], ["O", 0.5681, 0.1966, 0.7391], ["O", 0.3077, 0.4839, 0.6905], ["La", 0.8063, 0.7376, 0.7237], ["La", 0.4998, 0.6018, 0.9327], ["O", 0.3079, 0.6642, 0.6389], ["O", 0.4759, 0.3099, 0.8945], ["La", 0.8311, 0.2666, 0.7288], ["O", 0.6886, 0.4943, 0.8475], ["O", 0.8261, 0.3327, 0.8173], ["La", 0.5427, 0.9418, 0.87], ["O", 0.8404, 0.958, 0.7247], ["O", 0.3887, 0.3497, 0.835], ["O", 0.0502, 0.343, 0.8522], ["O", 0.1455, 0.8419, 0.6384], ["La", 0.2706, 0.2635, 0.7905], ["O", 0.9926, 0.2439, 0.6975], ["La", 0.8954, 0.6254, 0.9323], ["O", 0.5653, 0.9606, 0.8199], ["O", 0.3042, 0.7462, 0.7462], ["O", 0.3459, 0.9271, 0.8976], ["La", 0.5604, 0.5802, 0.8032]]}, "structure_after_r2scan": {"lattice_angstrom": [[9.567, 5.524, 0.0], [-9.567, 5.524, 0.0], [0.0, 0.0, 46.963]], "sites_fractional": [["Ga", 0.9993, 0.502, 0.5974], ["Ga", 0.1665, 0.8352, 0.5998], ["Ga", 0.0004, 0.0036, 0.5903], ["Ga", 0.1637, 0.3312, 0.5989], ["Ga", 0.3301, 0.6667, 0.5994], ["Ga", 0.34, 0.1648, 0.5976], ["Ga", 0.495, 0.4953, 0.5992], ["Ga", 0.6696, 0.837, 0.5996], ["Ga", 0.4923, 0.992, 0.5963], ["Ga", 0.661, 0.3331, 0.5989], ["Ga", 0.8287, 0.6654, 0.5895], ["Ga", 0.828, 0.1718, 0.5995], ["N", 0.166, 0.67, 0.5843], ["N", 0.3279, 0.9952, 0.5827], ["N", 0.1704, 0.1671, 0.5839], ["N", 0.33, 0.4995, 0.5848], ["N", 0.5008, 0.8284, 0.584], ["N", 0.5003, 0.3361, 0.583], ["N", 0.6623, 0.6666, 0.5841], ["N", 0.8333, 0.0049, 0.5841], ["N", 0.66, 0.1654, 0.5842], ["N", 0.8302, 0.499, 0.5832], ["N", 0.9985, 0.8337, 0.5838], ["N", 0.9974, 0.333, 0.5843], ["Ga", 0.1676, 0.6675, 0.543], ["Ga", 0.3328, 0.9995, 0.5421], ["Ga", 0.1701, 0.1696, 0.5418], ["Ga", 0.3329, 0.5005, 0.5433], ["Ga", 0.4993, 0.832, 0.5427], ["Ga", 0.5007, 0.3342, 0.5424], ["Ga", 0.6629, 0.6663, 0.542], ["Ga", 0.8309, 0.001, 0.542], ["Ga", 0.6655, 0.1666, 0.5429], ["Ga", 0.8326, 0.4971, 0.5415], ["Ga", 0.0023, 0.8337, 0.5409], ["Ga", 0.9997, 0.3329, 0.5429], ["N", 0.0, 0.5, 0.5285], ["N", 0.1667, 0.8333, 0.5285], ["N", 0.0, 0.0, 0.5285], ["N", 0.1667, 0.3333, 0.5285], ["N", 0.3333, 0.6667, 0.5285], ["N", 0.3333, 0.1667, 0.5285], ["N", 0.5, 0.5, 0.5285], ["N", 0.6667, 0.8333, 0.5285], ["N", 0.5, 0.0, 0.5285], ["N", 0.6667, 0.3333, 0.5285], ["N", 0.8333, 0.6667, 0.5285], ["N", 0.8333, 0.1667, 0.5285], ["Ga", 0.0, 0.5, 0.4868], ["Ga", 0.1667, 0.8333, 0.4868], ["Ga", 0.0, 0.0, 0.4868], ["Ga", 0.1667, 0.3333, 0.4868], ["Ga", 0.3333, 0.6667, 0.4868], ["Ga", 0.3333, 0.1667, 0.4868], ["Ga", 0.5, 0.5, 0.4868], ["Ga", 0.6667, 0.8333, 0.4868], ["Ga", 0.5, 0.0, 0.4868], ["Ga", 0.6667, 0.3333, 0.4868], ["Ga", 0.8333, 0.6667, 0.4868], ["Ga", 0.8333, 0.1667, 0.4868], ["N", 0.1667, 0.6667, 0.4732], ["N", 0.3333, 1.0, 0.4732], ["N", 0.1667, 0.1667, 0.4732], ["N", 0.3333, 0.5, 0.4732], ["N", 0.5, 0.8333, 0.4732], ["N", 0.5, 0.3333, 0.4732], ["N", 0.6667, 0.6667, 0.4732], ["N", 0.8333, 1.0, 0.4732], ["N", 0.6667, 0.1667, 0.4732], ["N", 0.8333, 0.5, 0.4732], ["N", 0.0, 0.8333, 0.4732], ["N", 1.0, 0.3333, 0.4732], ["Ga", 0.1667, 0.6667, 0.4315], ["Ga", 0.3333, 1.0, 0.4315], ["Ga", 0.1667, 0.1667, 0.4315], ["Ga", 0.3333, 0.5, 0.4315], ["Ga", 0.5, 0.8333, 0.4315], ["Ga", 0.5, 0.3333, 0.4315], ["Ga", 0.6667, 0.6667, 0.4315], ["Ga", 0.8333, 1.0, 0.4315], ["Ga", 0.6667, 0.1667, 0.4315], ["Ga", 0.8333, 0.5, 0.4315], ["Ga", 0.0, 0.8333, 0.4315], ["Ga", 1.0, 0.3333, 0.4315], ["N", 0.0, 0.5, 0.4179], ["N", 0.1667, 0.8333, 0.4179], ["N", 0.0, 0.0, 0.4179], ["N", 0.1667, 0.3333, 0.4179], ["N", 0.3333, 0.6667, 0.4179], ["N", 0.3333, 0.1667, 0.4179], ["N", 0.5, 0.5, 0.4179], ["N", 0.6667, 0.8333, 0.4179], ["N", 0.5, 0.0, 0.4179], ["N", 0.6667, 0.3333, 0.4179], ["N", 0.8333, 0.6667, 0.4179], ["N", 0.8333, 0.1667, 0.4179], ["Ga", 0.0, 0.5, 0.3762], ["Ga", 0.1667, 0.8333, 0.3762], ["Ga", 0.0, 0.0, 0.3762], ["Ga", 0.1667, 0.3333, 0.3762], ["Ga", 0.3333, 0.6667, 0.3762], ["Ga", 0.3333, 0.1667, 0.3762], ["Ga", 0.5, 0.5, 0.3762], ["Ga", 0.6667, 0.8333, 0.3762], ["Ga", 0.5, 0.0, 0.3762], ["Ga", 0.6667, 0.3333, 0.3762], ["Ga", 0.8333, 0.6667, 0.3762], ["Ga", 0.8333, 0.1667, 0.3762], ["N", 0.1667, 0.6667, 0.3626], ["N", 0.3333, 1.0, 0.3626], ["N", 0.1667, 0.1667, 0.3626], ["N", 0.3333, 0.5, 0.3626], ["N", 0.5, 0.8333, 0.3626], ["N", 0.5, 0.3333, 0.3626], ["N", 0.6667, 0.6667, 0.3626], ["N", 0.8333, 1.0, 0.3626], ["N", 0.6667, 0.1667, 0.3626], ["N", 0.8333, 0.5, 0.3626], ["N", 0.0, 0.8333, 0.3626], ["N", 1.0, 0.3333, 0.3626], ["H", 0.3333, 1.0, 0.3409], ["H", 0.1667, 0.1667, 0.3409], ["H", 0.3333, 0.5, 0.3409], ["H", 0.5, 0.8333, 0.3409], ["H", 0.6667, 0.6667, 0.3409], ["H", 0.6667, 0.1667, 0.3409], ["H", 0.8333, 0.5, 0.3409], ["H", 0.0, 0.8333, 0.3409], ["H", 1.0, 0.3333, 0.3409], ["Ga", 0.0099, 0.5038, 0.9974], ["Ga", 0.1687, 0.8343, 0.9976], ["Ga", 0.9964, 0.9992, 0.9991], ["Ga", 0.1722, 0.329, 0.9992], ["Ga", 0.3399, 0.6663, 0.0009], ["Ga", 0.3375, 0.1646, 0.9978], ["Ga", 0.4988, 0.496, 0.0084], ["Ga", 0.6677, 0.8337, 0.9992], ["Ga", 0.5048, 0.0014, 0.9983], ["Ga", 0.6747, 0.3433, 0.9972], ["Ga", 0.8358, 0.6668, 0.0082], ["Ga", 0.8385, 0.1729, 0.9981], ["N", 0.1725, 0.6703, 0.013], ["N", 0.3358, 0.9982, 0.0128], ["N", 0.1691, 0.1611, 0.0132], ["N", 0.3339, 0.4975, 0.0154], ["N", 0.5048, 0.8359, 0.014], ["N", 0.5033, 0.3314, 0.0137], ["N", 0.6672, 0.6653, 0.0149], ["N", 0.8326, 0.0019, 0.0134], ["N", 0.6702, 0.1734, 0.012], ["N", 0.8416, 0.5021, 0.0138], ["N", 0.0027, 0.8346, 0.0138], ["N", 0.0072, 0.337, 0.0129], ["Ga", 0.1669, 0.6674, 0.0543], ["Ga", 0.3339, 0.9993, 0.0541], ["Ga", 0.1674, 0.1661, 0.0544], ["Ga", 0.3306, 0.4995, 0.0565], ["Ga", 0.5007, 0.8347, 0.0549], ["Ga", 0.5, 0.3297, 0.0556], ["Ga", 0.6666, 0.6686, 0.0571], ["Ga", 0.8335, 0.0013, 0.0546], ["Ga", 0.6671, 0.1668, 0.0538], ["Ga", 0.8346, 0.4973, 0.0556], ["Ga", 0.0036, 0.8366, 0.0557], ["Ga", 0.0008, 0.3336, 0.0542], ["N", 0.0, 0.5, 0.0689], ["N", 0.1667, 0.8333, 0.0689], ["N", 0.0, 0.0, 0.0689], ["N", 0.1667, 0.3333, 0.0689], ["N", 0.3333, 0.6667, 0.0689], ["N", 0.3333, 0.1667, 0.0689], ["N", 0.5, 0.5, 0.0689], ["N", 0.6667, 0.8333, 0.0689], ["N", 0.5, 0.0, 0.0689], ["N", 0.6667, 0.3333, 0.0689], ["N", 0.8333, 0.6667, 0.0689], ["N", 0.8333, 0.1667, 0.0689], ["Ga", 0.0, 0.5, 0.1106], ["Ga", 0.1667, 0.8333, 0.1106], ["Ga", 0.0, 0.0, 0.1106], ["Ga", 0.1667, 0.3333, 0.1106], ["Ga", 0.3333, 0.6667, 0.1106], ["Ga", 0.3333, 0.1667, 0.1106], ["Ga", 0.5, 0.5, 0.1106], ["Ga", 0.6667, 0.8333, 0.1106], ["Ga", 0.5, 0.0, 0.1106], ["Ga", 0.6667, 0.3333, 0.1106], ["Ga", 0.8333, 0.6667, 0.1106], ["Ga", 0.8333, 0.1667, 0.1106], ["N", 0.1667, 0.6667, 0.1242], ["N", 0.3333, 1.0, 0.1242], ["N", 0.1667, 0.1667, 0.1242], ["N", 0.3333, 0.5, 0.1242], ["N", 0.5, 0.8333, 0.1242], ["N", 0.5, 0.3333, 0.1242], ["N", 0.6667, 0.6667, 0.1242], ["N", 0.8333, 1.0, 0.1242], ["N", 0.6667, 0.1667, 0.1242], ["N", 0.8333, 0.5, 0.1242], ["N", 0.0, 0.8333, 0.1242], ["N", 1.0, 0.3333, 0.1242], ["Ga", 0.1667, 0.6667, 0.1659], ["Ga", 0.3333, 1.0, 0.1659], ["Ga", 0.1667, 0.1667, 0.1659], ["Ga", 0.3333, 0.5, 0.1659], ["Ga", 0.5, 0.8333, 0.1659], ["Ga", 0.5, 0.3333, 0.1659], ["Ga", 0.6667, 0.6667, 0.1659], ["Ga", 0.8333, 1.0, 0.1659], ["Ga", 0.6667, 0.1667, 0.1659], ["Ga", 0.8333, 0.5, 0.1659], ["Ga", 0.0, 0.8333, 0.1659], ["Ga", 1.0, 0.3333, 0.1659], ["N", 0.0, 0.5, 0.1795], ["N", 0.1667, 0.8333, 0.1795], ["N", 0.0, 0.0, 0.1795], ["N", 0.1667, 0.3333, 0.1795], ["N", 0.3333, 0.6667, 0.1795], ["N", 0.3333, 0.1667, 0.1795], ["N", 0.5, 0.5, 0.1795], ["N", 0.6667, 0.8333, 0.1795], ["N", 0.5, 0.0, 0.1795], ["N", 0.6667, 0.3333, 0.1795], ["N", 0.8333, 0.6667, 0.1795], ["N", 0.8333, 0.1667, 0.1795], ["Ga", 0.0, 0.5, 0.2212], ["Ga", 0.1667, 0.8333, 0.2212], ["Ga", 0.0, 0.0, 0.2212], ["Ga", 0.1667, 0.3333, 0.2212], ["Ga", 0.3333, 0.6667, 0.2212], ["Ga", 0.3333, 0.1667, 0.2212], ["Ga", 0.5, 0.5, 0.2212], ["Ga", 0.6667, 0.8333, 0.2212], ["Ga", 0.5, 0.0, 0.2212], ["Ga", 0.6667, 0.3333, 0.2212], ["Ga", 0.8333, 0.6667, 0.2212], ["Ga", 0.8333, 0.1667, 0.2212], ["N", 0.1667, 0.6667, 0.2348], ["N", 0.3333, 1.0, 0.2348], ["N", 0.1667, 0.1667, 0.2348], ["N", 0.3333, 0.5, 0.2348], ["N", 0.5, 0.8333, 0.2348], ["N", 0.5, 0.3333, 0.2348], ["N", 0.6667, 0.6667, 0.2348], ["N", 0.8333, 1.0, 0.2348], ["N", 0.6667, 0.1667, 0.2348], ["N", 0.8333, 0.5, 0.2348], ["N", 0.0, 0.8333, 0.2348], ["N", 1.0, 0.3333, 0.2348], ["H", 0.3333, 1.0, 0.2566], ["H", 0.1667, 0.1667, 0.2566], ["H", 0.3333, 0.5, 0.2566], ["H", 0.5, 0.8333, 0.2566], ["H", 0.6667, 0.6667, 0.2566], ["H", 0.6667, 0.1667, 0.2566], ["H", 0.8333, 0.5, 0.2566], ["H", 0.0, 0.8333, 0.2566], ["H", 1.0, 0.3333, 0.2566], ["O", 0.7234, 0.6436, 0.912], ["O", 0.1, 0.0583, 0.6734], ["La", 0.3181, 0.5379, 0.8591], ["O", 0.3185, 0.984, 0.681], ["O", 0.9064, 0.7683, 0.6759], ["O", 0.0305, 0.1499, 0.9095], ["La", 0.0769, 0.9013, 0.7983], ["O", 0.7256, 0.1687, 0.8988], ["La", 0.7724, 0.9542, 0.8055], ["O", 0.589, 0.7081, 0.7145], ["O", 0.7619, 0.1095, 0.77], ["O", 0.5714, 0.199, 0.8474], ["O", 0.562, 0.8211, 0.9083], ["La", 0.1079, 0.453, 0.6677], ["O", 0.8144, 0.9715, 0.8572], ["O", 0.1049, 0.718, 0.8156], ["O", 0.4609, 0.9528, 0.6341], ["Ti", 0.5593, 0.3611, 0.7381], ["O", 0.4499, 0.838, 0.6869], ["O", 0.3374, 0.7558, 0.8522], ["O", 0.2035, 0.3259, 0.9616], ["O", 0.9795, 0.4651, 0.7632], ["O", 0.9753, 0.9751, 0.9609], ["La", 0.3274, 0.2877, 0.6659], ["La", 0.0493, 0.1232, 0.8609], ["O", 0.1531, 0.3066, 0.6371], ["O", 0.5801, 0.7684, 0.7767], ["O", 0.9878, 0.5654, 0.8928], ["O", 0.9453, 0.7161, 0.761], ["O", 0.561, 0.6686, 0.847], ["La", 0.1573, 0.0465, 0.9322], ["O", 0.8231, 0.7577, 0.8125], ["Ti", 0.54, 0.3387, 0.8577], ["La", 0.7906, 0.9976, 0.9316], ["Ti", 0.1061, 0.8976, 0.6756], ["O", 0.6722, 0.799, 0.9619], ["O", 0.6778, 0.4833, 0.7123], ["Ti", 0.3137, 0.821, 0.6631], ["O", 0.7043, 0.0871, 0.6964], ["La", 0.8677, 0.5495, 0.7992], ["La", 0.515, 0.6782, 0.6662], ["O", 0.5104, 0.9939, 0.9592], ["O", 0.1554, 0.7006, 0.6829], ["O", 0.0335, 0.1294, 0.8077], ["La", 0.0827, 0.6552, 0.7322], ["La", 0.1609, 0.8075, 0.8676], ["La", 0.3444, 0.0181, 0.734], ["La", 0.3614, 0.7788, 0.8007], ["O", 0.7035, 0.845, 0.6376], ["La", 0.0434, 0.354, 0.7992], ["O", 0.3019, 0.5188, 0.8031], ["O", 0.4946, 0.4946, 0.6379], ["O", 0.6728, 0.3482, 0.6376], ["La", 0.6093, 0.1702, 0.7961], ["O", 0.6872, 0.3952, 0.9599], ["O", 0.2952, 0.5308, 0.907], ["O", 0.3624, 0.6494, 0.9633], ["O", 0.8015, 0.162, 0.6377], ["La", 0.3501, 0.5408, 0.7388], ["O", 0.2025, 0.0756, 0.7632], ["O", 0.3782, 0.1721, 0.6347], ["O", 0.3625, 0.1623, 0.9595], ["O", 0.4574, 0.4353, 0.76], ["O", 0.3865, 0.2478, 0.7166], ["La", 0.8532, 0.3549, 0.8673], ["O", 0.1524, 0.8324, 0.9583], ["La", 0.0945, 0.129, 0.7257], ["O", 0.8535, 0.1852, 0.9596], ["O", 0.3831, 0.9869, 0.782], ["La", 0.0834, 0.3761, 0.9317], ["La", 0.6035, 0.9058, 0.7329], ["O", 0.9827, 0.5085, 0.6353], ["La", 0.8323, 0.5333, 0.665], ["O", 0.0191, 0.519, 0.9587], ["La", 0.5755, 0.1345, 0.6627], ["La", 0.8637, 0.0453, 0.6686], ["La", 0.7765, 0.7355, 0.8678], ["La", 0.3358, 0.8016, 0.9349], ["O", 0.0188, 0.8471, 0.9005], ["O", 0.1418, 0.9823, 0.8433], ["O", 0.0991, 0.8895, 0.716], ["La", 0.5627, 0.2023, 0.9307], ["O", 0.6518, 0.4049, 0.7771], ["O", 0.156, 0.319, 0.756], ["O", 0.9288, 0.4621, 0.6993], ["O", 0.5837, 0.2024, 0.739], ["O", 0.3174, 0.4855, 0.6905], ["La", 0.8162, 0.7414, 0.7243], ["La", 0.5148, 0.6113, 0.9317], ["O", 0.3151, 0.6667, 0.6389], ["O", 0.5051, 0.3243, 0.895], ["La", 0.8468, 0.2692, 0.7297], ["O", 0.7132, 0.4936, 0.8481], ["O", 0.8413, 0.3374, 0.8177], ["La", 0.5585, 0.9604, 0.8699], ["O", 0.851, 0.9628, 0.7246], ["O", 0.4075, 0.3552, 0.8355], ["O", 0.068, 0.3505, 0.8525], ["O", 0.15, 0.8433, 0.6382], ["La", 0.283, 0.2668, 0.7918], ["O", 0.0057, 0.2463, 0.6973], ["La", 0.9178, 0.6426, 0.932], ["O", 0.5805, 0.9656, 0.8196], ["O", 0.3149, 0.7399, 0.7467], ["O", 0.3637, 0.957, 0.8988], ["La", 0.5731, 0.5836, 0.8037]]}, "definitions": "The barrier for holes is the channel's valence edge less the insulator's, and that for electrons is the insulator's conduction edge less the channel's. By our own rule, the glass's valence edge passes over one filled level for every 20 anions, which in oxides usually puts it 0.2 to 0.7 eV under the highest, and with nitrogen can put it further. Its conduction edge passes over up to as many empty levels that are spread over fewer than ten atoms.", "run_times": ["r²SCAN and HSE06 on the channel's crystal (4 atoms): 11 s on 16 vCPUs (Intel Xeon).", "melt, quench and vibrations of the glass with PET-MAD, 6 runs (92 atoms): 1,781 to 1,910 s each on 4 vCPUs (AMD EPYC).", "r²SCAN relaxation of the glass in the DFT code, 6 runs (92 atoms): 167 to 620 s each on 16 vCPUs (AMD EPYC).", "levels of the glass in the DFT code, once with HSE06 and twice with dielectric-dependent PBE0, 6 runs (92 atoms): 241 to 458 s each on 16 vCPUs (AMD EPYC, Intel Xeon).", "melt and quench of the insulator on the channel with PET-MAD, 10 runs (274 atoms): 964 to 1,993 s each on 16 vCPUs (AMD EPYC).", "r²SCAN relaxation of the stack in the DFT code, 10 runs (364 atoms): 532 to 1,155 s each on 16 vCPUs (AMD EPYC, Intel Xeon)."]}